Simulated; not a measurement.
{"material": "Pt₃Sn(111) on ReB₂(10−10) (rhenium diboride structure)", "family": "metal films on borides", "design": {"metal": "Pt3Sn(111)", "substrate": "ReB2(10-10)"}, "interface": "Pt₃Sn(111) on ReB₂(10−10) (rhenium diboride structure)", "metal_structure": "L1₂", "model": "A clean film on a clean face, at 0 K. It is strained to a common cell with at least six of its atoms to a layer, and never to a smaller one or a multiple of that, even where the two lattices match, so it usually meets the face at many different sites. The work of adhesion is the work to part them, or twice the metal's surface energy if that is less. The contact angle follows from it by the Young–Dupré equation.", "method": "r²SCAN+rVV10 with PAW at 450 eV, in the DFT code. The learned potential PET-MAD searched for the face's reconstruction and the film's placing, and DFT relaxed the lowest that it found, with the ceramic's lower half held and the film's outer layers rigid. There is no dipole correction. Each material's crystal and surface energy, and an insulator's band edges, were calculated once beforehand, and aren't among this design's timed runs.", "check_against_measurements": {"summary": "The work of adhesion was compared with published wetting, mostly read at second hand (Samsonov 1973, Passerone 2006 and 2007, and others). Nearly all is of liquid drops, whose works were divided by 0.78, the median ratio of the liquids' measured tensions to the calculated surface energies. On 18 pairs, changes were 1.21 J/m² off, against 1.36 for predicting none. All 18 were calculated to wet fully, though 13 were measured at over 90°, perhaps on oxidised faces. Each value is then twice the metal's surface energy, whatever the substrate. With one disputed pair, Cu on TiB₂, the method is no better than predicting no change. The height is unchecked. Those pairs are all on TiB₂, ZrB₂ and HfB₂, so the other borides are unchecked, as are films of Sb, Bi and compounds.", "properties": {"work of adhesion": {"bar": "missed, with an error in a change of 1.21 J/m² where at most 0.45 was allowed, and 55% of signs right where 80% were needed", "least_change_taken_as_resolved": "1.3 J/m²"}}}, "warnings": ["The film is perfectly ordered, and none of its elements is let gather at a face. Its contact angle is only formal."], "work_of_adhesion_J_per_m2": 3.42, "work_to_part_J_per_m2": 4.12, "work_to_part_before_sides_relax_J_per_m2": 4.71, "work_to_part_by_PET_MAD_J_per_m2": 3.42, "given_back_as_sides_relax_J_per_m2": {"film": 0.36, "ceramic": 0.23}, "contact_angle_degrees": 0, "metal_surface_energy_J_per_m2": 1.71, "ceramic_surface_energy_mean_of_both_faces_J_per_m2": 3.74, "first_layer_above_highest_ceramic_atom_angstrom": 1.98, "first_layer_to_nearest_ceramic_atom": {"Pt–Re": {"least_angstrom": 2.65, "mean_angstrom": 2.76, "film_atoms": 9, "film_atoms_near_the_least": 9, "near_means_within_angstrom": 0.35}, "Pt–B": {"least_angstrom": 2.19, "mean_angstrom": 2.45, "film_atoms": 9, "film_atoms_near_the_least": 6, "near_means_within_angstrom": 0.35}, "Sn–Re": {"least_angstrom": 2.79, "mean_angstrom": 2.84, "film_atoms": 3, "film_atoms_near_the_least": 3, "near_means_within_angstrom": 0.35}, "Sn–B": {"least_angstrom": 2.85, "mean_angstrom": 2.86, "film_atoms": 3, "film_atoms_near_the_least": 3, "near_means_within_angstrom": 0.35}}, "in_the_top_angstrom_of_a_cell_of_the_bare_face": "2 Re and 4 B", "area_angstrom2": 86.4, "film_principal_strains": [0.0219, 0.0123], "angle_as_laid_between_film_shortest_in_plane_bond_and_face_shortest_repeat_degrees": 0.0, "k_mesh": [5, 2, 1], "crystals": ["ReB₂ is indexed in P63/mmc, with a = 2.897 Å, c = 7.457 Å, as DFT relaxed it. It started from the Crystallography Open Database's entry 2310090, which PET-MAD relaxed first.", "Pt₃Sn is indexed in Pm-3m, with a = 4.010 Å, as DFT relaxed it. It started from the Crystallography Open Database's entry 1523555, which PET-MAD relaxed first."], "structure_relaxed_by_PET_MAD": {"cell_angstrom": [[-5.794, 0.0, 0.0], [-2.897, -14.914, 0.0], [0.0, 0.0, 28.219]], "elements": ["Re", "Re", "Re", "Re", "B", "B", "B", "B", "B", "B", "B", "B", "Re", "Re", "Re", "Re", "B", "B", "B", "B", "B", "B", "B", "B", "Re", "Re", "Re", "Re", "B", "B", "B", "B", "B", "B", "B", "B", "Re", "Re", "Re", "Re", "B", "B", "B", "B", "B", "B", "B", "B", "Re", "Re", "Re", "Re", "B", "B", "B", "B", "B", "B", "B", "B", "Re", "Re", "Re", "Re", "B", "B", "B", "B", "B", "B", "B", "B", "Re", "Re", "Re", "Re", "B", "B", "B", "B", "B", "B", "B", "B", "Re", "Re", "Re", "Re", "B", "B", "B", "B", "B", "B", "B", "B", "Pt", "Pt", "Pt", "Pt", "Pt", "Pt", "Pt", "Pt", "Pt", "Sn", "Sn", "Sn", "Pt", "Pt", "Pt", "Pt", "Pt", "Pt", "Pt", "Pt", "Pt", "Sn", "Sn", "Sn", "Pt", "Pt", "Pt", "Pt", "Pt", "Pt", "Pt", "Pt", "Pt", "Sn", "Sn", "Sn", "Pt", "Pt", "Pt", "Pt", "Pt", "Pt", "Pt", "Pt", "Pt", "Sn", "Sn", "Sn"], "positions_angstrom": [[-5.793, -5.593, 5.502], [-2.896, -5.593, 5.502], [-5.793, -13.05, 5.502], [-2.896, -13.05, 5.502], [-5.793, -3.385, 5.5], [-2.896, -3.385, 5.5], [-5.793, -10.842, 5.5], [-2.896, -10.842, 5.5], [-5.793, -0.344, 5.502], [-2.896, -0.344, 5.502], [-5.793, -7.801, 5.502], [-2.896, -7.801, 5.502], [-4.345, -1.865, 6.213], [-1.448, -1.865, 6.213], [-4.345, -9.322, 6.213], [-7.242, -9.322, 6.213], [-4.345, -4.083, 6.113], [-1.447, -4.083, 6.113], [-4.345, -11.54, 6.113], [-7.242, -11.54, 6.113], [-4.345, -7.103, 6.113], [-1.447, -7.103, 6.113], [-4.345, -14.56, 6.113], [-7.242, -14.56, 6.113], [-4.346, -5.593, 7.865], [-1.448, -5.593, 7.865], [-4.346, -13.05, 7.865], [-7.243, -13.05, 7.865], [-4.346, -3.378, 7.872], [-1.448, -3.378, 7.872], [-4.346, -10.835, 7.872], [-7.243, -10.835, 7.872], [-4.346, -0.35, 7.872], [-1.448, -0.35, 7.872], [-4.346, -7.807, 7.872], [-7.243, -7.807, 7.872], [-5.794, -1.864, 8.704], [-2.897, -1.864, 8.704], [-5.794, -9.321, 8.704], [-2.897, -9.321, 8.704], [-5.794, -4.087, 8.704], [-2.897, -4.087, 8.704], [-5.794, -11.544, 8.704], [-2.897, -11.544, 8.704], [-5.794, -7.098, 8.704], [-2.897, -7.098, 8.704], [-5.794, -14.555, 8.704], [-2.897, -14.555, 8.704], [-5.794, -5.595, 10.419], [-2.893, -5.595, 10.419], [-5.792, -13.051, 10.379], [-2.896, -13.051, 10.379], [-5.795, -3.374, 10.39], [-2.896, -3.374, 10.39], [-5.794, -10.83, 10.378], [-2.897, -10.83, 10.378], [-5.794, -0.356, 10.375], [-2.896, -0.356, 10.375], [-5.794, -7.814, 10.394], [-2.896, -7.814, 10.394], [-4.344, -1.863, 11.223], [-1.447, -1.862, 11.225], [-4.344, -9.328, 11.23], [-7.241, -9.328, 11.233], [-4.345, -4.082, 11.236], [-1.448, -4.085, 11.245], [-4.345, -11.545, 11.204], [-7.243, -11.542, 11.202], [-4.345, -7.106, 11.243], [-1.448, -7.101, 11.251], [-4.346, -14.557, 11.199], [-7.243, -14.556, 11.195], [-4.343, -5.594, 12.92], [-1.445, -5.597, 12.948], [-4.344, -13.054, 12.848], [-7.241, -13.054, 12.834], [-4.344, -3.37, 12.913], [-1.447, -3.36, 12.915], [-4.345, -10.854, 12.897], [-7.243, -10.86, 12.904], [-4.345, -0.335, 12.886], [-1.448, -0.334, 12.893], [-4.343, -7.814, 12.927], [-7.241, -7.828, 12.922], [-5.782, -1.822, 13.643], [-2.905, -1.823, 13.643], [-5.785, -9.37, 13.647], [-2.902, -9.369, 13.645], [-5.801, -4.035, 13.748], [-2.889, -4.036, 13.75], [-5.78, -11.58, 13.699], [-2.914, -11.58, 13.703], [-5.809, -7.153, 13.777], [-2.88, -7.152, 13.78], [-5.81, -14.529, 13.677], [-2.883, -14.53, 13.675], [-8.678, -13.081, 15.343], [-11.541, -7.934, 15.889], [-11.542, -18.197, 15.856], [-13.024, -15.715, 15.859], [-10.125, -10.435, 15.866], [-10.141, -20.514, 15.829], [-11.603, -13.067, 15.342], [-8.731, -7.933, 15.887], [-14.533, -18.196, 15.853], [-10.132, -15.588, 15.927], [-13.029, -10.463, 15.924], [-13.041, -20.48, 15.752], [-11.575, -14.618, 18.036], [-8.684, -9.714, 18.15], [-14.461, -19.674, 18.155], [-10.132, -17.184, 18.147], [-13.022, -12.2, 17.96], [-10.129, -7.191, 18.164], [-8.684, -14.614, 18.03], [-11.57, -9.717, 18.147], [-11.591, -19.674, 18.158], [-13.03, -17.178, 18.141], [-10.127, -12.227, 17.998], [-7.232, -7.224, 18.154], [-14.473, -16.368, 20.404], [-11.576, -11.397, 20.404], [-11.576, -21.339, 20.404], [-10.127, -13.882, 20.404], [-13.025, -8.911, 20.404], [-13.025, -18.854, 20.404], [-11.576, -16.368, 20.404], [-8.679, -11.397, 20.404], [-14.473, -21.339, 20.404], [-13.025, -13.882, 20.404], [-10.128, -8.911, 20.404], [-10.128, -18.854, 20.404], [-8.679, -13.054, 22.719], [-11.576, -8.082, 22.719], [-11.576, -18.025, 22.719], [-13.025, -15.539, 22.719], [-10.127, -10.568, 22.719], [-10.127, -20.511, 22.719], [-11.576, -13.054, 22.719], [-8.679, -8.082, 22.719], [-14.473, -18.025, 22.719], [-10.127, -15.539, 22.719], [-13.025, -10.568, 22.719], [-13.025, -20.511, 22.719]]}, "structure_relaxed_by_DFT": {"cell_angstrom": [[-5.794, 0.0, 0.0], [-2.897, -14.914, 0.0], [0.0, 0.0, 28.219]], "elements": ["Re", "Re", "Re", "Re", "B", "B", "B", "B", "B", "B", "B", "B", "Re", "Re", "Re", "Re", "B", "B", "B", "B", "B", "B", "B", "B", "Re", "Re", "Re", "Re", "B", "B", "B", "B", "B", "B", "B", "B", "Re", "Re", "Re", "Re", "B", "B", "B", "B", "B", "B", "B", "B", "Re", "Re", "Re", "Re", "B", "B", "B", "B", "B", "B", "B", "B", "Re", "Re", "Re", "Re", "B", "B", "B", "B", "B", "B", "B", "B", "Re", "Re", "Re", "Re", "B", "B", "B", "B", "B", "B", "B", "B", "Re", "Re", "Re", "Re", "B", "B", "B", "B", "B", "B", "B", "B", "Pt", "Pt", "Pt", "Pt", "Pt", "Pt", "Pt", "Pt", "Pt", "Sn", "Sn", "Sn", "Pt", "Pt", "Pt", "Pt", "Pt", "Pt", "Pt", "Pt", "Pt", "Sn", "Sn", "Sn", "Pt", "Pt", "Pt", "Pt", "Pt", "Pt", "Pt", "Pt", "Pt", "Sn", "Sn", "Sn", "Pt", "Pt", "Pt", "Pt", "Pt", "Pt", "Pt", "Pt", "Pt", "Sn", "Sn", "Sn"], "positions_angstrom": [[-5.793, -5.593, 5.502], [-2.896, -5.593, 5.502], [-5.793, -13.05, 5.502], [-2.896, -13.05, 5.502], [-5.793, -3.385, 5.5], [-2.896, -3.385, 5.5], [-5.793, -10.842, 5.5], [-2.896, -10.842, 5.5], [-5.793, -0.344, 5.502], [-2.896, -0.344, 5.502], [-5.793, -7.801, 5.502], [-2.896, -7.801, 5.502], [-4.345, -1.865, 6.213], [-1.448, -1.865, 6.213], [-4.345, -9.322, 6.213], [-7.242, -9.322, 6.213], [-4.345, -4.083, 6.113], [-1.447, -4.083, 6.113], [-4.345, -11.54, 6.113], [-7.242, -11.54, 6.113], [-4.345, -7.103, 6.113], [-1.447, -7.103, 6.113], [-4.345, -14.56, 6.113], [-7.242, -14.56, 6.113], [-4.346, -5.593, 7.865], [-1.448, -5.593, 7.865], [-4.346, -13.05, 7.865], [-7.243, -13.05, 7.865], [-4.346, -3.378, 7.872], [-1.448, -3.378, 7.872], [-4.346, -10.835, 7.872], [-7.243, -10.835, 7.872], [-4.346, -0.35, 7.872], [-1.448, -0.35, 7.872], [-4.346, -7.807, 7.872], [-7.243, -7.807, 7.872], [-5.794, -1.864, 8.704], [-2.897, -1.864, 8.704], [-5.794, -9.321, 8.704], [-2.897, -9.321, 8.704], [-5.794, -4.087, 8.704], [-2.897, -4.087, 8.704], [-5.794, -11.544, 8.704], [-2.897, -11.544, 8.704], [-5.794, -7.098, 8.704], [-2.897, -7.098, 8.704], [-5.794, -14.555, 8.704], [-2.897, -14.555, 8.704], [-5.799, -5.594, 10.431], [-2.893, -5.595, 10.431], [-5.794, -13.048, 10.39], [-2.898, -13.048, 10.39], [-5.797, -3.371, 10.388], [-2.895, -3.371, 10.388], [-5.794, -10.827, 10.38], [-2.898, -10.827, 10.38], [-5.794, -0.357, 10.375], [-2.896, -0.358, 10.375], [-5.796, -7.817, 10.394], [-2.894, -7.817, 10.394], [-4.346, -1.86, 11.218], [-1.448, -1.858, 11.233], [-4.346, -9.326, 11.233], [-7.243, -9.328, 11.242], [-4.345, -4.075, 11.228], [-1.448, -4.078, 11.244], [-4.345, -11.546, 11.204], [-7.243, -11.543, 11.203], [-4.346, -7.113, 11.237], [-1.448, -7.105, 11.252], [-4.346, -14.555, 11.201], [-7.243, -14.558, 11.189], [-4.345, -5.59, 12.885], [-1.448, -5.595, 12.948], [-4.346, -13.052, 12.847], [-7.243, -13.049, 12.828], [-4.345, -3.362, 12.905], [-1.448, -3.357, 12.916], [-4.345, -10.848, 12.902], [-7.243, -10.855, 12.913], [-4.345, -0.34, 12.876], [-1.448, -0.342, 12.898], [-4.345, -7.817, 12.928], [-7.242, -7.829, 12.927], [-5.773, -1.822, 13.655], [-2.918, -1.822, 13.654], [-5.783, -9.362, 13.662], [-2.909, -9.361, 13.662], [-5.794, -4.044, 13.726], [-2.895, -4.043, 13.724], [-5.78, -11.596, 13.685], [-2.91, -11.596, 13.685], [-5.801, -7.132, 13.766], [-2.89, -7.133, 13.763], [-5.812, -14.519, 13.652], [-2.88, -14.519, 13.651], [-8.658, -13.102, 15.327], [-11.507, -7.876, 15.875], [-11.546, -18.231, 15.835], [-13.028, -15.696, 15.852], [-10.136, -10.362, 15.864], [-10.137, -20.504, 15.802], [-11.618, -13.102, 15.326], [-8.771, -7.875, 15.874], [-14.52, -18.234, 15.836], [-10.133, -15.575, 15.874], [-13.034, -10.414, 15.859], [-13.031, -20.457, 15.677], [-11.585, -14.588, 18.007], [-8.691, -9.732, 18.122], [-14.475, -19.669, 18.142], [-10.133, -17.149, 18.103], [-13.033, -12.186, 17.858], [-10.135, -7.175, 18.154], [-8.681, -14.592, 18.007], [-11.577, -9.733, 18.122], [-11.589, -19.668, 18.141], [-13.03, -17.175, 18.114], [-10.133, -12.218, 17.976], [-7.239, -7.231, 18.118], [-14.479, -16.366, 20.363], [-11.582, -11.394, 20.363], [-11.582, -21.337, 20.363], [-10.133, -13.88, 20.363], [-13.03, -8.909, 20.363], [-13.03, -18.851, 20.363], [-11.582, -16.366, 20.363], [-8.684, -11.394, 20.363], [-14.479, -21.337, 20.363], [-13.03, -13.88, 20.363], [-10.133, -8.909, 20.363], [-10.133, -18.851, 20.363], [-8.684, -13.051, 22.678], [-11.582, -8.08, 22.678], [-11.582, -18.023, 22.678], [-13.03, -15.537, 22.678], [-10.133, -10.566, 22.678], [-10.133, -20.508, 22.678], [-11.582, -13.051, 22.678], [-8.684, -8.08, 22.678], [-14.479, -18.023, 22.678], [-10.133, -15.537, 22.678], [-13.03, -10.566, 22.678], [-13.03, -20.508, 22.678]]}, "work_of_adhesion_is_capped": "The calculated work to part is larger than the metal's own work of cohesion, so the work of adhesion is the latter. The work to part is the interface's, and a margin of under about 0.1 J/m² doesn't settle which would break first.", "run_times": ["search of a film's placings with PET-MAD (144 atoms): 148 s on 16 vCPUs (AMD EPYC).", "r²SCAN+rVV10 relaxation of a slab, 5 runs (48 to 144 atoms): 145 to 1,569 s each on 16 vCPUs (AMD EPYC, Intel Xeon)."]}